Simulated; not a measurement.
{"formula": "Cd4Te3Se", "space_group": "Pmm2", "property": "self-trapping of a carrier as a small polaron", "of": {"carrier": "electron"}, "method": {"name": "r²SCAN+rVV10 supercell at one k-point, searched from several distortions in PBEsol, with the carrier's self-interaction avoided by taking its energy from an orbital of the distorted, neutral cell and its forces from a run with a twentieth of it", "program": "VASP 6.6.1, with our DFT code for the permittivities", "known_error": "In 34 cases in oxides and halides, of which only three were free holes, it agreed with measurement on whether a carrier traps itself."}, "notes": ["A starting distortion around a single atom was calculated for Cd, and for no other element.", "Only a few of the crystal's bonds and sites were distorted, so a trap elsewhere isn't ruled out.", "The values leave out spin–orbit coupling.", "The remaining notes are on the crystal's structure and ground state.", "Without spin–orbit coupling, a narrow gap in r²SCAN+rVV10 of a compound of Sb, Te, Hg or Tl can be too wide as well as too narrow.", "With spin–orbit coupling a gap in r²SCAN+rVV10 is usually too narrow, so it needn't be nearer the real one than the gap without."], "values": {"trapping_energy_eV": 0.0}, "structure": {"cell": {"a": 4.538, "b": 9.084, "c": 6.394}, "sites": [["Cd", "1a", 0, 0, 0], ["Cd", "1b", 0, 0.5, 0.0353], ["Cd", "2h", 0.5, 0.2618, 0.5], ["Te", "1c", 0.5, 0, 0.2603], ["Te", "2g", 0, 0.2581, 0.7595], ["Se", "1d", 0.5, 0.5, 0.2581]], "relaxed_in": "r²SCAN+rVV10", "starting_structure": "a calculated one from the Materials Project"}, "ground_state": {"method": "r²SCAN+rVV10", "program": "our DFT code", "energy_above_hull_meV_per_atom": 8, "magnetic_order": "none"}, "notes_on_the_results": {"notes": ["The supercell has 48 atoms, and its images lie 11.1 Å apart. In that cell, at one mean-value k-point, away from Γ, VASP relaxed three starting distortions with PBEsol, in which none bound the electron, and then the likeliest of them with r²SCAN+rVV10. In r²SCAN+rVV10, at that k-point, the undistorted cell's lowest empty orbital is 44% on Cd, 39% on Te and 17% on Se, counting only what lies within spheres about the atoms, which would miss much of it if it is s-like.", "No self-trapped electron was found. From the likeliest starting structure it spread too far to count as localised in both functionals, even when the forces that it exerts on the atoms were artificially increased. So the trapping energy is given as 0. A large polaron, wider than the cell, isn't ruled out."]}, "run_times": {"this_property": ["Our DFT code, r²SCAN single point, 2 runs (8 atoms): 12 s (36 k-points) and 19 s (140 k-points) on 4 vCPUs.", "Our DFT code, r²SCAN single point with band energies, 2 runs (8 atoms, 36 k-points): 8 s (bands at 4 k-points) and 22 s (bands at 78 k-points) on 4 vCPUs (AMD EPYC 9R45).", "Our DFT code, r²SCAN DFPT Γ-point phonons, permittivity and Born charges with their ground state (8 atoms, 96 k-points, 350-point k-mesh for the density and further k-points of its own for the field's response): 18 min on 4 vCPUs (Intel Xeon 6975P-C).", "pydefect, finite-size charge corrections: 2 s on 4 vCPUs (AMD EPYC)."]}}